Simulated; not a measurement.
{"formula": "LaYSe2", "space_group": "R-3m", "property": "Bader charges", "method": {"name": "r²SCAN+rVV10, with Bader's analysis of the density", "program": "our DFT code", "known_error": "In our tests on over 100 crystals, our DFT code's and VASP's mean charges of an element differed by 0.01 e in the median, and by about 0.3 e at most, in perchlorates, where our DFT code's match a calculation with all the electrons."}, "notes": ["A Bader charge is not an oxidation state: in a salt it's usually smaller, and in an alloy it also counts how the atoms share the space.", "Our own script averages the atoms' charges, and gives any maximum of the density on a bond between two like atoms of a non-metal or metalloid to those atoms.", "Electrons between the atoms, as in an electride, count as an atom's unless the density has a maximum there."], "structure": {"cell": {"a": 4.137, "c": 20.859}, "sites": [["La", "3a", 0, 0, 0], ["Y", "3b", 0, 0, 0.5], ["Se", "6c", 0, 0, 0.2434]], "relaxed_in": "r²SCAN+rVV10", "starting_structure": "a calculated one from the Alexandria database"}, "values": {"mean_charges_e": {"La": 1.45, "Y": 1.75, "Se": -1.6}, "mean_basin_volumes_Å3": {"La": 23.7, "Y": 16.0, "Se": 31.7}}, "ground_state": {"method": "r²SCAN+rVV10", "program": "our DFT code", "energy_above_hull_meV_per_atom": 0, "magnetic_order": "none"}, "run_times": {"this_property": ["Our DFT code, r²SCAN+rVV10 single point with Bader charges (4 atoms, 2,048 k-points): 13 s on 4 vCPUs (AMD EPYC)."]}}